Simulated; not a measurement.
{"formula": "AgMn4O8", "space_group": "C2/m", "property": "orbital make-up of the electronic states", "method": {"name": "r²SCAN+U (U = 1.7 eV on Mn), with Löwdin's projections of the states", "program": "our DFT code", "known_error": "In our tests on eleven compounds of Cr to Ni, VASP's U, which acts on other orbitals than our DFT code's, gave the d states 1 to 9 points more of the valence edge, in one made the lowest empty state another band's, and moved the d states' centre up by up to 0.4 eV and the anion's p down by up to 0.6 in the five where those were compared, while another choice of orbitals often changes a share by 10 to 60% of itself."}, "notes": ["Our DFT code projects the states on free atoms' orbitals, made orthogonal by Löwdin's method, and our own script averages over energy, so counts and shares are approximate.", "A shell's centre is the mean energy of the middle 80% of its filled states, over all its element's atoms, and its marks are the means around their 10% and 90% points. Its count includes its share of the bonds, so a formally empty shell has one too.", "What a shell has below the lowest energy that is counted, as in the 2s bands of N, O and F, is left out, so its count can be short.", "Energies are from the Fermi level, and states are counted down to −12 eV. A shell may have gaps between its marks, so its centre is a mean and needn't be a level. Weight in a distant band can pull a mark far out, and the centre too.", "The U lowers the filled states of the shell that it acts on and raises the empty ones, so these figures depend on its size.", "Densities of states are of both spins, and are converged to about 5%, except beside narrow peaks and in dips. Those at the Fermi level are averaged over about 0.1 eV, so beside a steep edge they take in its tail.", "The rest of the states lies in shells that aren't named, such as most elements' outer s, or in no orbital, as between the atoms. Most metals' empty p shells aren't projected on, so their neighbours' counts and shares take in part of that weight.", "The remaining notes are on the crystal's structure and ground state.", "The crystal lies 78 meV per atom above another structure of this formula, one from OQMD in space group I4/m.", "r²SCAN+U can choose the wrong magnetic order, or give one to a crystal that really has none."], "caution": "The crystal's structure or ground state is in some doubt; see the notes after the results.", "structure": {"cell": {"a": 10.252, "b": 5.725, "c": 7.646, "beta": 131.88}, "sites": [["Ag", "2a", 0, 0, 0], ["Mn", "4h", 0, 0.249, 0.5], ["Mn", "4i", 0.2563, 0, 0.5155], ["O", "4i", 0.1681, 0, 0.6669], ["O", "4i", 0.332, 0, 0.3428], ["O", "8j", 0.0875, 0.242, 0.3201]], "relaxed_in": "r²SCAN+U (U = 1.7 eV on Mn)", "starting_structure": "a calculated one from the Alexandria database"}, "values": {"filled_shells": {"Ag 4d": {"electrons_per_atom": 9.8, "centre_eV": -2.46, "lower_mark_eV": -4.3, "upper_mark_eV": -1.4}, "Mn 3d": {"electrons_per_atom": 4.8, "centre_eV": -5.13, "lower_mark_eV": -7.4, "upper_mark_eV": -2.6}, "O 2p": {"electrons_per_atom": 4.9, "centre_eV": -4.51, "lower_mark_eV": -6.8, "upper_mark_eV": -2.3}}, "states_at_the_fermi_level_per_eV_per_atom": 0.2, "mean_states_per_eV_per_atom_in_ranges_from_the_fermi_level": {"−1.5 to 0 eV": 0.2, "−0.3 to 0 eV": 0.19, "0 to 0.3 eV": 0.21, "0 to 1.5 eV": 0.28}, "shares_at_the_fermi_level_percent": {"O 2p": 51, "Mn 3d": 39, "Ag 4d": 5, "the rest": 4}, "states_at_the_fermi_level_per_eV_per_atom_of_its_element": {"Ag 4d": 0.13, "Mn 3d": 0.25, "O 2p": 0.16}}, "ground_state": {"method": "r²SCAN+U", "program": "our DFT code", "energy_above_hull_meV_per_atom": 78, "magnetic_order": "ferromagnetic"}, "notes_on_the_results": {"notes": ["Within 1.5 eV of the Fermi level the density of states, per eV and atom and averaged over about 0.1 eV, is highest (0.76) at the upper end of that range. Within 1.5 eV of the Fermi level it is lowest (0.007) at −0.70 eV.", "The remaining notes are on the crystal's structure and ground state.", "The electrons with a U may settle in several states, and this is the lowest that a search found in this cell.", "The crystal comes out as a metal with its U, which suits insulators: a U favours moments, and an order of charges or orbitals that would open a gap can be missed."]}, "run_times": {"this_property": ["Our DFT code, r²SCAN+U single point with density of states (13 atoms, 8×8×8 k-mesh, 14×14×14 k-mesh for the density of states, spin-polarised): 2.5 min on 16 vCPUs (Intel Xeon)."]}}